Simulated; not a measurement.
{"molecule": "Zr(MeCp)Me", "what": "The cross section and rate for the ionisation of methyl(methylcyclopentadienyl)zirconium by electrons, with its polarisability, in the gas", "formula": "C7H10Zr", "ligands": {"MeCp": "methylcyclopentadienyl", "Me": "methyl"}, "about": "Each species is calculated as one molecule in vacuum, in its lowest form found. Molecules are chosen to fill series, and some have never been made.", "series": ["The ions of M(MeCp)Me, in the gas", "The ions of ZrMeX, in the gas", "The ions of Zr(MeCp)X, in the gas", "The ions of Zr(MeCp)ₙMe, in the gas", "The ions of Zr(MeCp)₂₋ₙMeₙ, in the gas"], "method": {"structure": "The lowest form found of the neutral, a triplet, from starts that the learned potential OrbMol-v2 proposed. It was relaxed in ωB97X-D3(BJ), in PySCF.", "cross_section": "The binary-encounter-Bethe (BEB) model of Kim and Rudd (Phys. Rev. A 50, 3954), a formula with no fitted constant, on the binding and kinetic energies of Hartree–Fock orbitals from PySCF 2.15.1. Those are in def2-TZVP. The level with the largest share (99%) of the orbital that ωB97X-D3(BJ)'s ion lacks is moved to ωB97M-V's vertical ionisation energy, as is any that lies above that, and the others keep Hartree–Fock's energies, which are often too deep. The rates depend strongly on those levels, so they're rougher than the peak. It's the total over all the ions that a collision gives, but leaves out excitation followed by autoionisation. Orbitals of like energies are listed together. Atoms beyond Ne have that basis uncontracted, and SBKJC core potentials, after Huo and Kim (Chem. Phys. Lett. 319, 576). Ionisation from those cores is left out.", "on_G₀W₀'s_levels": "The same sum, on ωB97X-D3(BJ)'s orbitals in that basis, with their binding energies from PySCF's G₀W₀ (density-fitted, by analytic continuation), and with no level moved. Each estimates a band of the photoelectron spectrum, without spin–orbit coupling, though beyond about 20 eV a real band often breaks up into satellites. Levels that DFT puts deeper than 40 eV only keep DFT's energies, and are marked so. A level's make-up is Löwdin's, in the free atoms' orbitals. Each spin has levels of its own, which only roughly stand for the ion's multiplets.", "dipole_and_polarisability": "ωB97M-V without its VV10 term, in PySCF, with all electrons in x2c-TZVPPall and diffuse functions. The polarisability is the electronic part alone, from the dipole in small static fields."}, "checks_against_measurements": ["On 1 measured peak cross section of a transition metal's compound, BEB on Hartree–Fock's levels is off by 0.30 Å² (2.0%), but that is too few to judge. BEB on G₀W₀'s levels is off by 9.7%.", "The rates, and the cross sections away from the peak, aren't checked.", "On 23 measured first photoelectron bands of transition metals' compounds (mostly closed shells), G₀W₀ is off by a mean of 0.25 eV (2.6%) and at most 0.7 eV, which passes the limit of 5% that was set beforehand. Their deeper levels aren't checked.", "On 16 measured polarisabilities (of hydrides, halides, three metallocenes and OsO4), ωB97M-V is off by a mean of 0.31 Å³ (3.6%), which passes the limit of 6% that was set beforehand, as do its trends. It had no case like this one, so this counts as unchecked."], "vertical_ionisation_energy_eV": {"ωB97M-V": 5.7, "PBE0-D3(BJ)": 5.82, "r²SCAN-D4": 5.92, "B2GP-PLYP-D3(BJ)": 5.83, "CCSD(T)": 5.93}, "Hartree–Fock_orbitals_[binding_eV,kinetic_eV,electrons]": [[6.1, 20.3, 1, "moved to the ionisation energy"], [7.7, 35.8, 1], [9.0, 30.5, 2], [9.2, 29.3, 1], [9.5, 30.1, 3], [13.5, 24.3, 4], [13.8, 35.4, 2], [14.1, 28.5, 2], [14.3, 36.9, 2], [15.0, 34.7, 4], [15.9, 28.6, 2], [16.0, 24.6, 2], [18.7, 30.7, 2], [19.9, 33.0, 2], [20.5, 35.0, 2], [23.5, 32.4, 2], [24.7, 39.2, 2], [26.3, 41.0, 2], [27.8, 38.1, 2], [31.9, 39.3, 2], [38.9, 40.8, 3], [40.9, 40.1, 3], [66.4, 27.7, 1], [67.9, 27.4, 1], [305.5, 435.9, 14]], "BEB_cross_section_Å²": {"8 eV": 0.797, "10 eV": 1.93, "12 eV": 3.55, "15 eV": 5.92, "20 eV": 10.5, "30 eV": 16.8, "50 eV": 21.5, "70 eV": 22.3, "100 eV": 21.3, "200 eV": 16.6, "500 eV": 9.6, "1000 eV": 5.79}, "its_peak": {"eV": 68, "Å²": 22.3}, "BEB_rate_coefficient_for_Maxwellian_electrons_m³_per_s": {"kT = 2 eV": {"value": 2.5e-15, "with_the_methods'_highest_and_lowest_ionisation_energies": [2.2e-15, 2.5e-15]}, "kT = 3 eV": {"value": 1.1e-14, "with_the_methods'_highest_and_lowest_ionisation_energies": [1e-14, 1.1e-14]}, "kT = 5 eV": {"value": 4.7e-14, "with_the_methods'_highest_and_lowest_ionisation_energies": [4.5e-14, 4.7e-14]}, "kT = 10 eV": {"value": 1.9e-13, "with_the_methods'_highest_and_lowest_ionisation_energies": [1.8e-13, 1.9e-13]}}, "on_G₀W₀'s_levels": {"G₀W₀_levels_[binding_eV,kinetic_eV,electrons,make-up]": [[5.9, 21.7, 1, "47% Zr 4d, 45% Zr 5s"], [6.3, 35.4, 1, "90% Zr 4d"], [8.6, 31.9, 2, "76% C 2p"], [9.0, 31.4, 2, "83% C 2p"], [9.2, 31.4, 2, "82% C 2p"], [12.7, 24.9, 4, "57% C 2p, 38% H 1s"], [12.7, 36.2, 2, "72% C 2p, 26% H 1s"], [12.9, 39.0, 2, "87% C 2p"], [13.0, 28.5, 2, "78% C 2p"], [13.7, 35.2, 4, "73% C 2p, 24% H 1s"], [14.8, 25.2, 2, "74% C 2p"], [14.8, 29.1, 2, "61% C 2p, 32% H 1s"], [16.8, 32.6, 2, "62% C 2p, 21% H 1s"], [17.8, 32.5, 2, "52% C 2p, 25% H 1s"], [18.2, 35.7, 2, "52% C 2p, 24% C 2s"], [20.5, 33.2, 2, "50% C 2s, 42% H 1s"], [21.5, 40.2, 2, "46% C 2s, 29% C 2p"], [22.5, 41.7, 2, "54% C 2s, 29% C 2p"], [24.0, 38.7, 2, "56% C 2s, 23% C 2p"], [26.9, 39.7, 2, "63% C 2s, 22% C 2p"], [34.9, 40.6, 3, "97% Zr 4p"], [36.0, 40.3, 3, "97% Zr 4p"], [59.5, 27.8, 2, "96% Zr 4s", "DFT's"], [279.5, 435.5, 14, "99% C 1s", "DFT's"]], "BEB_cross_section_Å²": {"8 eV": 0.938, "10 eV": 2.38, "12 eV": 4.11, "15 eV": 7.18, "20 eV": 12.5, "30 eV": 19.6, "50 eV": 24.6, "70 eV": 25.3, "100 eV": 24.0, "200 eV": 18.5, "500 eV": 10.6, "1000 eV": 6.4}, "its_peak": {"eV": 66, "Å²": 25.3}, "BEB_rate_coefficient_for_Maxwellian_electrons_m³_per_s": {"kT = 2 eV": 2.9e-15, "kT = 3 eV": 1.3e-14, "kT = 5 eV": 5.6e-14, "kT = 10 eV": 2.2e-13}, "agreement": "Its first level, at 5.91 eV, is 4% above ωB97M-V's vertical ionisation energy. Its peak is 13% above that on Hartree–Fock's levels, and its rate at kT = 3 eV is 18% above theirs."}, "in_ωB97M-V": {"dipole_moment_D": 2.15, "mean_polarisability_Å³": 21.4}, "atoms_in_ωB97X-D3(BJ)_Å": "Zr 0.000 0.000 0.000; C -1.581 -0.600 1.852; C -1.595 0.816 1.828; C -1.169 1.728 2.946; C -2.095 1.220 0.564; C -2.411 0.052 -0.193; C -2.089 -1.081 0.610; H -1.255 -1.213 2.693; H -0.763 2.675 2.559; H -0.401 1.257 3.578; H -2.029 1.974 3.591; H -2.244 2.252 0.245; H -2.872 0.033 -1.181; H -2.257 -2.126 0.348; C 1.870 -0.264 -1.267; H 1.745 -0.977 -2.105; H 2.722 -0.639 -0.663; H 2.205 0.692 -1.717", "run_times": ["ωB97X-D3(BJ) relaxations of a neutral species, with its vibrations, and its single points in four functionals and with spin–orbit coupling, and its ions at that structure, its Hartree–Fock orbitals and its dipole in small fields, in PySCF (18 atoms): 3,014 s on 8 vCPUs (AMD EPYC).", "ωB97X-D3(BJ) single points of a neutral and its cation, with the neutral's Hartree–Fock orbitals and G0W0 levels, in PySCF (18 atoms): 239 s on 8 vCPUs (Intel Xeon)."]}